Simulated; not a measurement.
{"material": "amorphous Sn₆₆Si₂₇Zn₇ oxide", "family": "amorphous oxide semiconductors", "design": {"base": "Sn", "second": "Zn", "second_percent": 7, "third": "Si", "third_percent": 27, "fourth": null, "fourth_percent": 0}, "nominal_atomic_percent": {"O": 65.87, "Si": 9.22, "Sn": 22.53, "Zn": 2.39}, "method": "One cell of this glass, which learned potentials quenched from the melt and DFT then relaxed. One cell's values scatter about the glass's. Springs kept the hot anions from pairing. So fast a quench leaves more disorder than a real glass has, and the composition may really crystallise or unmix. VASP then calculated the cells in r²SCAN+rVV10 at one k-point, without spin. A learned potential proposes how the ions follow a strain or a field, and directions in which it slides are pinned. That can leave one cell's modulus a fifth too high. The moduli are Voigt's averages, an upper bound. Neighbours are counted within 1.32 times the cation's usual distance to its three nearest anions, and their means are over the cations. The mean bond length averages each kind of bond's median. The formation energy is from the elements' crystals and molecules, with no correction. The electrons' responses are plain r²SCAN's. The spectrum is of independent electrons on a finer mesh, with the empty bands raised by HSE06's shift. Tauc's line is fitted where α is 30,000 to 200,000 per cm, and no gap is given where it ends well below the cells' lowest transitions. The index is at 633 nm, from ε∞ in a finite field, with that spectrum's dispersion.", "check_against_measurements": {"summary": "Against measurements on dense films and bulk glasses of oxides and oxynitrides, this method's mean error, and its root-mean-square error in a change, were: density 1% low and 5% (45 cases); Young's modulus 18% low and 21% (29 cases); index 1% high and 3% (34 cases); dielectric constant κ 3% low and 37% (76 cases); Tauc gap 13% low and 23% (31 cases, and 1 with no value). Over amorphous materials of all sorts, they were 1% high and 2% for 50 bond lengths, and 1% high and 13% for 53 coordination numbers. No formation energy or thermal conductivity was compared.", "properties": {"density": {"bar": "met", "least_change_taken_as_resolved": "12%"}, "Young's modulus": {"bar": "missed, with an error in a change of 21% (23% among films), against a bar of 11% and 64% for predicting no change", "least_change_taken_as_resolved": "26%"}, "refractive index": {"bar": "missed, with an error in a change of 4.1% among films, against a bar of 3.5% and 19% for predicting no change", "least_change_taken_as_resolved": "7%"}, "dielectric constant κ": {"bar": "missed, with an error in a change of 37% (45% among films), against a bar of 15% and 90% for predicting no change", "least_change_taken_as_resolved": "57%"}, "mean bond length": {"bar": "missed, with an error in a change of 2.7% among films, against a bar of 2% and 22% for predicting no change", "least_change_taken_as_resolved": "4%"}, "mean coordination number": {"bar": "missed, with an error in a change of 13% (15% among films), against a bar of 10% and 69% for predicting no change", "least_change_taken_as_resolved": "17%"}}}, "atoms_in_the_cell": {"O": 64, "Si": 9, "Sn": 22, "Zn": 2}, "density_g_per_cm3": 5.342, "youngs_modulus_gpa": 87.792, "mean_coordination": 5.273, "mean_bond_length_angstrom": 1.968, "formation_energy_ev_per_atom": -2.004, "bulk_modulus_gpa": 76.658, "shear_modulus_gpa": 33.531, "failures": [], "structure_from_the_learned_potential": {"cubic_cell_side_angstrom": 10.8, "positions_angstrom": {"O": [[7.344, 7.093, 9.125], [3.625, 6.653, 9.248], [9.518, 3.178, 9.925], [6.093, 2.887, 1.792], [0.807, 3.943, 0.984], [9.545, 0.214, 9.509], [9.126, 7.927, 0.773], [0.893, 0.756, 8.138], [10.505, 3.685, 3.577], [9.864, 7.658, 6.843], [0.35, 6.739, 10.383], [3.51, 6.473, 6.142], [0.851, 6.171, 5.392], [3.81, 6.334, 2.842], [0.577, 7.135, 2.147], [7.801, 7.871, 5.108], [4.909, 4.602, 7.755], [9.456, 5.406, 8.577], [9.653, 1.303, 4.007], [5.054, 9.378, 9.477], [1.974, 3.383, 9.319], [6.672, 1.922, 5.629], [3.85, 1.67, 7.646], [10.688, 9.936, 5.755], [4.329, 3.914, 3.902], [9.53, 6.186, 3.897], [1.7, 8.459, 4.707], [2.944, 10.752, 9.828], [3.005, 9.234, 7.111], [3.462, 4.193, 1.304], [7.516, 3.816, 4.273], [3.971, 8.859, 1.799], [0.835, 2.208, 5.774], [1.263, 1.121, 2.854], [0.392, 9.131, 8.678], [2.604, 0.072, 5.099], [7.786, 5.733, 6.524], [1.164, 5.575, 8.265], [7.531, 10.445, 4.831], [7.286, 2.347, 10.517], [9.117, 1.3, 7.049], [6.785, 8.898, 2.874], [7.235, 4.718, 10.706], [4.239, 8.546, 4.891], [7.611, 3.456, 7.902], [2.374, 3.959, 6.543], [9.633, 3.934, 6.289], [6.037, 0.356, 0.492], [8.047, 9.593, 7.641], [5.707, 7.654, 7.133], [0.934, 1.495, 0.33], [4.757, 2.688, 10.171], [9.485, 9.024, 3.601], [5.906, 7.326, 0.452], [5.7, 6.466, 4.684], [8.821, 2.689, 1.634], [1.946, 4.822, 3.476], [9.376, 5.097, 0.883], [0.65, 9.282, 0.67], [6.361, 1.122, 8.379], [6.983, 6.197, 2.444], [5.303, 0.816, 3.912], [3.895, 1.379, 1.259], [5.34, 10.423, 6.375]], "Si": [[5.764, 1.953, 0.519], [10.758, 7.83, 0.769], [8.363, 3.592, 0.321], [6.135, 0.369, 5.239], [4.863, 7.293, 5.779], [2.883, 9.342, 5.489], [8.632, 4.659, 7.435], [7.909, 9.106, 3.992], [3.468, 4.722, 2.8]], "Sn": [[0.836, 10.608, 10.006], [7.598, 5.867, 4.351], [8.284, 1.614, 8.905], [10.75, 5.298, 2.407], [3.088, 5.415, 7.809], [7.787, 6.521, 0.485], [10.625, 2.146, 2.047], [7.84, 7.714, 7.218], [8.666, 2.346, 5.36], [5.839, 2.714, 3.696], [1.942, 2.255, 7.536], [10.496, 7.846, 4.922], [9.92, 10.219, 7.568], [5.511, 2.876, 8.287], [5.372, 7.569, 2.418], [4.259, 10.502, 8.038], [2.69, 2.657, 0.314], [4.27, 10.282, 0.544], [0.787, 4.203, 5.246], [5.386, 7.425, 9.297], [0.154, 4.726, 9.885], [0.71, 0.535, 4.623]], "Zn": [[0.305, 7.278, 8.37], [2.49, 6.724, 4.323]]}}, "structure_relaxed_by_dft": {"cubic_cell_side_angstrom": 10.77, "positions_angstrom": {"O": [[7.315, 7.068, 9.101], [3.561, 6.653, 9.208], [9.477, 3.144, 9.899], [6.103, 2.908, 1.78], [0.769, 3.917, 0.995], [9.531, 0.194, 9.51], [9.127, 7.885, 0.741], [0.905, 0.739, 8.109], [10.427, 3.675, 3.588], [9.822, 7.643, 6.831], [0.384, 6.664, 10.376], [3.492, 6.473, 6.105], [0.856, 6.174, 5.385], [3.771, 6.303, 2.812], [0.592, 7.104, 2.165], [7.802, 7.878, 5.087], [4.902, 4.635, 7.775], [9.404, 5.387, 8.575], [9.622, 1.284, 3.972], [5.048, 9.323, 9.471], [1.955, 3.332, 9.286], [6.654, 1.926, 5.626], [3.868, 1.699, 7.585], [10.631, 9.926, 5.729], [4.297, 3.901, 3.902], [9.512, 6.178, 3.9], [1.701, 8.481, 4.73], [2.98, 0.027, 9.827], [3.058, 9.279, 7.134], [3.411, 4.148, 1.294], [7.499, 3.816, 4.259], [3.968, 8.84, 1.849], [0.788, 2.209, 5.768], [1.312, 1.22, 2.87], [0.407, 9.076, 8.652], [2.595, 0.133, 5.134], [7.738, 5.719, 6.505], [1.13, 5.508, 8.21], [7.55, 10.454, 4.772], [7.232, 2.33, 10.47], [9.076, 1.297, 7.048], [6.767, 8.881, 2.85], [7.186, 4.699, 10.643], [4.218, 8.556, 4.868], [7.562, 3.426, 7.88], [2.393, 3.94, 6.489], [9.596, 3.926, 6.287], [6.052, 0.336, 0.505], [8.021, 9.59, 7.626], [5.684, 7.642, 7.109], [0.94, 1.456, 0.341], [4.723, 2.668, 10.143], [9.489, 8.999, 3.553], [5.858, 7.279, 0.459], [5.68, 6.505, 4.624], [8.767, 2.634, 1.621], [1.908, 4.78, 3.469], [9.296, 5.056, 0.912], [0.708, 9.228, 0.653], [6.279, 1.078, 8.377], [6.984, 6.175, 2.429], [5.298, 0.835, 3.869], [3.951, 1.376, 1.282], [5.373, 10.367, 6.316]], "Si": [[5.715, 1.931, 0.549], [10.761, 7.789, 0.77], [8.307, 3.568, 0.32], [6.142, 0.38, 5.187], [4.84, 7.303, 5.751], [2.891, 9.367, 5.513], [8.581, 4.643, 7.423], [7.913, 9.101, 3.948], [3.424, 4.689, 2.787]], "Sn": [[0.88, 10.558, 9.965], [7.585, 5.862, 4.34], [8.232, 1.555, 8.899], [10.691, 5.277, 2.405], [3.061, 5.41, 7.756], [7.759, 6.497, 0.464], [10.59, 2.155, 2.038], [7.804, 7.709, 7.202], [8.653, 2.332, 5.344], [5.825, 2.735, 3.678], [1.953, 2.232, 7.482], [10.471, 7.847, 4.914], [9.909, 10.192, 7.559], [5.504, 2.895, 8.286], [5.361, 7.525, 2.439], [4.388, 10.527, 8.024], [2.696, 2.592, 0.294], [4.292, 10.224, 0.559], [0.775, 4.207, 5.234], [5.347, 7.367, 9.274], [0.151, 4.665, 9.852], [0.712, 0.546, 4.597]], "Zn": [[0.272, 7.217, 8.36], [2.467, 6.745, 4.269]]}}, "run_times": ["melt and quench on the learned potential PET-MAD-S 1.6, 6 runs (97 to 100 atoms): 6,099 to 15,128 s each on 4 vCPUs (AMD EPYC).", "r²SCAN+rVV10 relaxation in VASP, 6 runs (97 to 100 atoms): 580 to 4,033 s each on 16 vCPUs (AMD EPYC, Intel Xeon).", "r²SCAN response to a field in VASP, 4 runs (97 to 100 atoms): 1,226 to 1,614 s each on 16 vCPUs (Intel Xeon).", "r²SCAN response to a field in VASP (again, by damped steps, as the Born charges had missed their sum rule) (97 atoms): 4,106 s on 16 vCPUs (AMD EPYC).", "r²SCAN+rVV10 force constants in VASP, 4 runs (97 to 100 atoms): 1,175 to 1,852 s each on 16 vCPUs (AMD EPYC, Intel Xeon).", "r²SCAN+rVV10 elastic constants in VASP, 6 runs (97 to 100 atoms): 1,914 to 2,726 s each on 16 vCPUs (AMD EPYC, Intel Xeon).", "HSE06 levels in VASP, 4 runs (97 to 100 atoms): 169 to 337 s each on 16 vCPUs (AMD EPYC, Intel Xeon).", "r²SCAN optical spectrum in VASP, 4 runs (97 to 100 atoms): 1,062 to 1,299 s each on 16 vCPUs (AMD EPYC, Intel Xeon)."]}